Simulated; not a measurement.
{"formula": "MnAgAuZn", "space_group": "F-43m", "property": "magnetic ground state among collinear orders", "method": {"name": "r²SCAN", "program": "dft", "known_error": "On metals of V to Ni other than oxides and halides in our tests, it told rightly whether a magnet has a net moment or is an antiferromagnet in 82 of 96, made strong magnets' net moments 14% too large on average, and gave moments to 13 of 22 that have no magnetic order. Its competing phases and elements may have used any of our builds. Put on one zero, their energies agreed within 0.13 meV per atom in nine of ten, but about one magnetic run in fifty ended in another state."}, "notes": ["The moments are spins alone, and a site's is that within a sphere whose radius is about 0.4 of its atom's shortest bond.", "The values with spin–orbit coupling rest on a further run, with no atom moved and the spins started along c. All the others leave it out.", "Moments that are too large can reverse the polarisation's sign, as they do in iron.", "In our tests r²SCAN made most magnetic metals' net moments too large, a few by over half. A weak moment can be several times too large, and even a large one may not be real."], "caution": "Some of these results are doubtful; see the notes after them.", "values": {"magnetic_order": "ferromagnetic", "kind_of_order_is_decided_in_this_method": true, "net_moment_μB_per_formula_unit": 4.27, "magnetisation_T": 0.78, "site_moments_μB": {"Mn": 4.18, "Au": 0.05, "Zn": -0.04}, "spin_polarisation_at_fermi_level_percent": -26, "with_spin_orbit": {"sizes_of_spin_moments_μB": {"Mn": 4.18}, "net_spin_moment_μB_per_formula_unit": 4.26}, "without_it_on_the_same_k_points": {"sizes_of_spin_moments_μB": {"Mn": 4.18}, "net_spin_moment_μB_per_formula_unit": 4.27}, "list_of_orders": [{"order": "parallel spins", "energy_meV_per_magnetic_atom": 0}, {"order": "spins opposed in 1/4 of the Mn–Mn pairs at 4.49 Å and half at 6.35 Å", "energy_meV_per_magnetic_atom": 6.8}, {"order": "spins opposed in half of the Mn–Mn pairs at 4.49 Å and all at 6.35 Å", "energy_meV_per_magnetic_atom": 41}, {"order": "spins opposed in 2/3 of the Mn–Mn pairs at 4.49 Å and 1/3 at 6.35 Å", "energy_meV_per_magnetic_atom": 49}]}, "structure": {"cell": {"a": 6.343}, "sites": [["Mn", "4a", 0, 0, 0], ["Ag", "4c", 0.25, 0.25, 0.25], ["Au", "4d", 0.75, 0.75, 0.75], ["Zn", "4b", 0.5, 0.5, 0.5]], "relaxed_in": "r²SCAN", "starting_structure": "a calculated one from the Alexandria database"}, "ground_state": {"method": "r²SCAN", "program": "dft", "energy_above_hull_meV_per_atom": 45}, "notes_on_the_results": {"notes": ["By their coarse meshes of k-points, the list's energies can be several meV off.", "The polarisation is averaged over about 0.1 eV, and is negative since it favours the minority spin.", "This is the lowest state found from five collinear starts. The list's distances and energies, per Mn, are from rougher runs with fewer k-points, on the structure relaxed from parallel spins. With the two compared states relaxed and with the full k-points, the best other state lies 11.7 meV per Mn higher. The best other state turns over less often than the simplest orders do, as with two layers up and two down, or unevenly, as with one spin in four. Against parallel spins, the lowest of the simplest lies at +36 meV per Mn with the full k-points. The list leaves out further states, from +57 up."]}}